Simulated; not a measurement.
{"formula": "Np2AsON", "space_group": "P3m1", "property": "plasma frequency and Fermi velocity", "method": {"name": "r²SCAN", "program": "The DFT code and BoltzTraP2 26.3.1", "known_error": "In our tests on 28 metals, its plasma frequencies missed the measured ones by 13% in the median and were mostly too high, most of all in the magnets Fe and FeSn, at 1.7 and 2.6 times the measured."}, "notes": ["BoltzTraP2 interpolated the bands from 724 irreducible k-points. The sums over the Fermi surface are at 300 K, without spin–orbit coupling. The plasma frequency is Drude's, unscreened. All electrons are taken to have one mean free path λ, which isn't calculated. Correlations that make electrons heavier are left out.", "In reality an actinide's 5f bands are much changed by spin–orbit coupling and by correlation, which are left out, so these figures are only a rough guide wherever those bands reach the Fermi level.", "These are the figures of the magnetic order that is given, and can change much with that order.", "The remaining notes are on the crystal's structure and ground state.", "A partly filled 5f shell has several states in r²SCAN, and a calculation can end in one that is up to 0.1 eV per atom above the lowest, with another gap and another ranking of the magnetic orders. In our tests, r²SCAN's volumes for metals with moments on uranium, plutonium or americium ran from 6% too small to 15% too large.", "The ground state's moments on neptunium are the spins alone, without the orbital moments that spin–orbit coupling brings. The real moments on neptunium, and their order, may be quite different, and in many such metals they vanish.", "DFT can miss strong correlation in the 5f bands of neptunium, so the real states at the Fermi level may be quite different.", "r²SCAN can give a metal moments that are too large, or that the real one lacks, and can choose the wrong order."], "caution": "Some of these results are doubtful; see the notes after them.", "values": {"plasma_frequency_eV": 0.4, "rms_fermi_velocity_1e5_m_per_s": 0.85, "resistivity_times_mean_free_path_1e-16_ohm_m2": 287, "lowest_plasma_frequency_eV": 0.26, "highest_plasma_frequency_eV": 0.45, "resistivity_times_mean_free_path_along_best_axis_1e-16_ohm_m2": 227, "resistivity_times_mean_free_path_along_worst_axis_1e-16_ohm_m2": 607, "spin_polarisation_of_current_percent": 100}, "structure": {"cell": {"a": 3.87, "c": 6.771}, "sites": [["Np", "1a", 0, 0, 0], ["Np", "1b", "1/3", "2/3", 0.431], ["As", "1c", "2/3", "1/3", 0.7126], ["O", "1a", 0, 0, 0.3434], ["N", "1b", "1/3", "2/3", 0.0931]], "relaxed_in": "r²SCAN", "starting_structure": "a guess, made by putting other elements into another crystal's structure, and relaxing or resizing it with learned potentials"}, "ground_state": {"method": "r²SCAN", "program": "dft", "energy_above_hull_meV_per_atom": 0, "magnetic_order": "ferromagnetic"}, "notes_on_the_results": {"notes": ["The plasma frequency is 0.45 eV in the ab plane and 0.26 along c, with a root mean square of 0.40.", "The resistivity times λ is 227 × 10⁻¹⁶ Ω m² in the ab plane and 607 along c, with a harmonic mean of 287.", "The mean plasma frequency is 0.40 eV for the majority spin and 0.00 eV for the minority spin, which add in squares. In these sums the two spins have 0.15 and 0.00 states per eV and atom. With one relaxation time, the current's spin polarisation is 100%, in favour of the majority spin.", "In this method it has few carriers, whose number rests on a slight overlap of the bands, so these figures are only rough.", "The remaining notes are on the crystal's structure and ground state.", "The ground state's bands, in r²SCAN, touch or overlap only slightly, and that functional can close a real gap.", "Spin–orbit coupling takes the ground state's density of states at the Fermi level from 0.17 to 0.21 per eV per atom."]}, "run_times": {"this_property": ["r²SCAN single point with band energies, 5 runs (5 atoms, 1,352 k-points, spin-polarised): from 36 s to 81 s (both of those: bands at 320 k-points) on 16 vCPUs, summing to 4.9 min.", "BoltzTraP2, band interpolation and Boltzmann transport, 3 runs (5 atoms, 7 bands): from 3 s (101 irreducible k-points) to 6 s (724 irreducible k-points) on 4 vCPUs (AMD EPYC), summing to 13 s.", "Together these used 80 vCPU-minutes."]}}